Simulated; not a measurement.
{"formula": "FePt8Zn2", "space_group": "C2/m", "property": "a calculation that gave no result", "of": {"calculation": "magnetocrystalline anisotropy", "settings": {"functional": "r2SCAN", "self-consistent": false}}, "method": {"name": "magnetocrystalline anisotropy, for the crystal as relaxed in r²SCAN", "program": "dft"}, "notes": ["The remaining notes are on the crystal's structure and ground state.", "r²SCAN puts the magnetic metals Cr, Fe and Co too low in energy beside many of their compounds, so one that has been made can seem unstable, most of all where that element is among its competing phases.", "r²SCAN can give a metal moments that are too large, or that the real one lacks, and can choose the wrong order."], "caution": "The crystal's structure or ground state is in some doubt; see the notes after the results.", "structure": {"cell": {"a": 13.914, "b": 3.942, "c": 6.165, "beta": 106.4}, "sites": [["Fe", "2a", 0, 0, 0], ["Pt", "4i", 0.0957, 0, 0.4505], ["Pt", "4i", 0.1792, 0, 0.9196], ["Pt", "4i", 0.3604, 0, 0.8091], ["Pt", "4i", 0.4544, 0, 0.2727], ["Zn", "4i", 0.2752, 0, 0.3574]], "relaxed_in": "r²SCAN", "starting_structure": "a calculated one from the Alexandria database"}, "ground_state": {"method": "r²SCAN", "program": "dft", "energy_above_hull_meV_per_atom": 59, "magnetic_order": "ferromagnetic", "kind_of_order_is_decided_in_this_method": false}, "notes_on_the_results": {"notes": ["The anisotropy is not settled, since the finest k-mesh gives K = 0.65 MJ/m³, but only to within about 0.40. Spin–orbit coupling is added to the collinear state by second variation. In r²SCAN the spin moments within atomic spheres are Fe 3.49, Pt1 0.12, Pt2 0.14, Pt3 0.14, Pt4 0.18 μB. The net spin moment gives μ₀M = 0.32 T. The finest k-mesh has 7,290 points, with 97 empty bands and a smearing of 0.1 eV.", "The remaining notes are on the crystal's structure and ground state.", "The magnetic order is undecided, since the lowest states are too close to rank with confidence."]}, "run_times": {"this_calculation": ["r²SCAN single point with force-theorem magnetic anisotropy, 3 runs (11 atoms, 270 k-points, spin-polarised): from 1.8 min to 30 min (7,290-point k-mesh for the non-self-consistent bands) on 16 vCPUs, summing to 37 min.", "pymatgen, Ewald sums of magnetic dipoles: 1 s on 4 vCPUs (AMD EPYC).", "Together these used 10 vCPU-hours."]}}